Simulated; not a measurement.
{"material": "amorphous SiO₂/largely crystalline HfO₂ with an oxide layer of 75% Nb and 25% B", "family": "dipole layers between amorphous silica and largely crystalline hafnia", "design": {"dopant": "Nb", "codopant": "B", "share": 25}, "added_cations_1e14_per_cm2": {"B": 1.81, "Nb": 5.44}, "method": "Learned potentials made this structure. NEP89 quenched the two films, and PET-MAD relaxed them, and then, with every mass set to 25 u, melted the middle of the stack at 5000 K, held it at 3200 K for 4.5 ps, cooled it to 1400 K in 9 ps and then to 100 K, and relaxed it. r²SCAN at 500 eV (PAW, Γ point, dipole correction) then relaxed it for up to 12 steps, towards 0.12 eV/Å. Atoms tagged 0 stayed where the potentials put them, and those tagged 2 moved as one body. The undoped stacks' and crystalline oxides' values were calculated beforehand in the DFT code, with the same PAW files. A threshold shift is the vacuum step of a blank, which is the same stack with a layer of HfO₂, less this stack's.", "check_against_measurements": "This method missed its check: for six elements, differences between mean shifts were 0.32 V off, where 0.25 was allowed and predicting no change gives 0.44. That supports a large change's direction, and not its size. The other quantities are unchecked. No measured shift was compared for B. No measured shift was compared for Nb.", "limits": "There is no silicon channel, gate metal or fixed charge, and the layer was put at the interface by hand. The potentials have no explicit long-range electrostatics. PET-MAD's energies favour large dipoles more than r²SCAN's do, so it probably exaggerates differences between layers. The slab's free faces can set its gap. The melt's height is fixed by an assumed volume for each oxide, which the added thickness mostly repeats.", "note": "This is one small glass. Its step scatters from glass to glass by 0.6 to 1.2 V, depending on the layer, so only the mean of many is a prediction. A state's shares are as the DFT code divides it among the atoms, and another division would give other shares.", "zero_of_the_shifts": "The blank only adds HfO₂ to HfO₂, which should shift nothing, yet its vacuum step lies 0.26 ± 0.05 V from that of the stack with no layer, for an unknown cause. So the zero of these shifts is unsure by about that much, and those from the blank were mostly more negative than the measured ones. This layer's mean shift is negative from the blank and positive from the stack with no layer, so the calculation doesn't show which way it moves a threshold.", "threshold_shift_of_all_cells_V": {"mean": -0.247, "standard_error": 0.063, "cells": 122, "mean_from_the_stack_with_no_layer": 0.011}, "r2SCAN": {"vacuum_step_hafnia_less_silica_eV": -0.424, "slab_gap_eV": 2.568, "highest_filled_state_shares": {"O": 0.95, "Si": 0.0, "Hf": 0.05, "Nb": 0.0, "B": 0.0}, "lowest_empty_state_shares": {"O": 0.3, "Si": 0.0, "Hf": 0.02, "Nb": 0.67, "B": 0.01}, "threshold_shift_V": -0.991, "largest_force_left_eV_per_angstrom": 0.146, "dopants": {"B": {"effective_coordination_number": 2.99, "oxygen_bond_angstrom": 1.368, "share_of_its_oxygens_on_Si": 0.17, "share_of_its_oxygens_on_Hf": 0.5}, "Nb": {"effective_coordination_number": 4.97, "oxygen_bond_angstrom": 1.929, "share_of_its_oxygens_on_Si": 0.12, "share_of_its_oxygens_on_Hf": 0.67}}, "Si_O_Si_bridges": 45, "oxygens_on_one_Si": 6, "O_O_bonds": 0}, "structure_from_the_learned_potentials": {"cell_angstrom": [10.5, 10.5, 30.0], "elements": "O O O O O Si Si O Si Si Si O Si Si O O O Si O Si Si O O Si Si Si O O O O O Si O O O O O O O O Si O O O Si O O O O O O O O Si O O O Si Si O Si Si Si O Si O Si O O O O O Hf O O O Hf O Hf O O O O O O O Hf O O O Hf Hf O O O O Hf O O O O O O Hf Hf O Hf O Hf O O Hf O O Hf Hf O O Hf O Hf O Hf O Hf O Hf O O Hf O Hf O O Hf O O O O O O O Hf Hf O Nb O O Nb O O O O Nb O Nb B O O O O O Nb O O B Nb O O O", "tags": "10101100000011110010110100110001001100111010000101011100101101001011011021122222121211221221222121211111111222211122211221121112221212122121121111111111111111111111111111", "positions_angstrom": [[9.893, 7.284, 11.093], [6.463, 9.793, 5.482], [8.615, 5.523, 12.852], [7.145, 3.904, 5.863], [5.941, 4.417, 12.578], [9.353, 0.72, 9.262], [5.062, 9.721, 6.32], [4.737, 3.018, 6.406], [2.286, 0.317, 6.4], [1.471, 7.931, 7.669], [6.609, 5.971, 8.755], [3.157, 4.156, 8.136], [2.255, 5.558, 12.043], [9.76, 5.741, 11.702], [1.183, 8.069, 9.258], [3.272, 4.448, 12.708], [5.326, 6.929, 8.381], [5.747, 4.28, 6.598], [2.649, 7.036, 12.555], [3.699, 2.698, 7.596], [0.256, 8.563, 10.489], [4.784, 4.315, 10.319], [3.79, 0.089, 5.764], [4.534, 3.42, 12.915], [8.681, 3.822, 6.431], [6.807, 9.943, 8.749], [9.87, 9.864, 10.022], [3.957, 9.012, 11.242], [4.597, 8.189, 6.21], [6.177, 4.528, 8.149], [0.676, 4.201, 8.775], [4.178, 2.774, 10.249], [8.748, 3.639, 8.051], [8.982, 10.395, 5.543], [0.687, 5.316, 12.397], [6.985, 5.7, 10.294], [1.889, 9.407, 7.111], [8.011, 6.479, 8.034], [9.772, 2.136, 9.955], [7.701, 0.681, 9.293], [2.14, 4.271, 9.401], [4.516, 2.015, 8.815], [4.561, 2.606, 14.283], [9.978, 0.842, 7.759], [9.97, 1.032, 6.143], [5.452, 10.163, 7.859], [8.366, 7.775, 5.72], [2.547, 2.94, 10.269], [2.732, 6.909, 7.416], [1.291, 9.087, 11.627], [0.962, 0.732, 5.536], [1.607, 10.247, 15.647], [4.6, 2.26, 11.73], [2.714, 8.627, 12.235], [9.45, 2.54, 5.784], [2.49, 1.681, 7.273], [5.147, 6.798, 11.456], [7.912, 9.303, 6.061], [5.461, 8.408, 11.259], [6.334, 8.974, 10.0], [9.066, 6.73, 6.775], [5.702, 5.31, 11.197], [4.341, 6.862, 7.071], [4.889, 5.607, 6.166], [2.928, 9.406, 15.199], [9.337, 5.275, 6.093], [9.745, 3.651, 9.336], [4.199, 10.174, 15.828], [0.046, 7.358, 7.105], [2.328, 5.531, 10.403], [9.404, 4.679, 10.527], [7.828, 9.237, 7.695], [9.535, 9.474, 22.978], [1.537, 6.078, 20.362], [8.934, 0.832, 19.203], [0.148, 0.724, 22.699], [6.866, 7.724, 24.069], [5.715, 2.474, 24.508], [4.276, 2.472, 22.989], [2.907, 9.466, 24.451], [6.57, 7.658, 18.644], [0.463, 5.975, 24.514], [1.306, 5.466, 17.224], [5.716, 5.978, 24.508], [7.808, 5.624, 16.327], [0.697, 0.949, 18.255], [6.867, 4.225, 24.074], [2.906, 5.969, 24.462], [4.006, 9.317, 20.84], [0.148, 4.222, 22.702], [9.532, 2.474, 22.981], [2.446, 7.854, 20.407], [2.87, 0.723, 22.503], [5.396, 4.222, 22.692], [2.907, 2.465, 24.467], [6.657, 6.002, 20.522], [9.534, 5.974, 22.977], [6.865, 2.525, 20.459], [0.463, 2.472, 24.518], [9.348, 2.423, 17.071], [9.909, 7.4, 16.106], [5.755, 0.628, 19.075], [7.191, 9.054, 16.276], [5.19, 2.64, 19.108], [2.486, 3.748, 17.205], [3.875, 7.693, 18.873], [7.99, 7.611, 20.414], [5.397, 7.72, 22.683], [4.278, 5.97, 22.988], [2.873, 7.71, 22.503], [8.154, 2.478, 24.446], [7.874, 4.388, 20.409], [9.162, 5.968, 20.865], [4.073, 5.902, 20.838], [1.615, 7.72, 24.088], [1.614, 4.219, 24.094], [8.123, 4.224, 22.489], [6.635, 9.242, 20.66], [5.031, 1.486, 15.82], [8.123, 0.728, 22.489], [6.864, 0.725, 24.072], [1.346, 3.375, 19.102], [10.317, 9.658, 19.109], [8.154, 9.475, 24.439], [2.623, 4.454, 20.472], [9.567, 2.768, 20.774], [7.497, 0.585, 20.518], [2.871, 4.212, 22.51], [0.464, 9.472, 24.515], [4.28, 9.471, 22.98], [3.936, 2.197, 17.417], [1.616, 0.72, 24.09], [1.367, 2.579, 16.061], [0.151, 7.725, 22.694], [5.172, 6.035, 19.014], [5.716, 9.474, 24.502], [8.155, 5.978, 24.441], [1.22, 8.286, 18.2], [8.125, 7.722, 22.486], [9.104, 7.971, 18.709], [8.983, 4.132, 18.654], [5.394, 0.724, 22.687], [8.045, 7.529, 17.058], [5.183, 9.221, 19.315], [9.694, 1.024, 14.709], [7.336, 5.278, 14.313], [1.19, 9.35, 20.45], [6.474, 2.424, 17.054], [10.137, 2.5, 19.004], [9.5, 10.116, 16.809], [2.597, 7.875, 15.659], [8.31, 9.18, 13.75], [6.782, 0.889, 14.988], [1.135, 7.21, 16.732], [7.942, 3.615, 15.039], [7.859, 3.655, 16.984], [7.228, 8.37, 13.474], [7.097, 7.201, 14.155], [4.061, 2.744, 20.725], [6.308, 8.817, 12.576], [3.799, 4.432, 18.748], [3.523, 4.723, 15.887], [8.234, 10.325, 15.248], [6.48, 4.321, 18.652], [5.13, 6.13, 16.974], [4.701, 5.382, 15.957], [0.346, 1.008, 16.19], [9.117, 9.442, 20.835], [3.023, 9.43, 13.593], [5.557, 5.149, 14.881]]}, "structure_after_r2SCAN": {"cell_angstrom": [10.5, 10.5, 30.0], "elements": "O O O O O Si Si O Si Si Si O Si Si O O O Si O Si Si O O Si Si Si O O O O O Si O O O O O O O O Si O O O Si O O O O O O O O Si O O O Si Si O Si Si Si O Si O Si O O O O O Hf O O O Hf O Hf O O O O O O O Hf O O O Hf Hf O O O O Hf O O O O O O Hf Hf O Hf O Hf O O Hf O O Hf Hf O O Hf O Hf O Hf O Hf O Hf O O Hf O Hf O O Hf O O O O O O O Hf Hf O Nb O O Nb O O O O Nb O Nb B O O O O O Nb O O B Nb O O O", "tags": "10101100000011110010110100110001001100111010000101011100101101001011011021122222121211221221222121211111111222211122211221121112221212122121121111111111111111111111111111", "positions_angstrom": [[9.887, 7.428, 11.01], [6.463, 9.793, 5.482], [8.493, 5.91, 12.725], [7.145, 3.904, 5.863], [5.853, 4.523, 12.554], [9.328, 0.786, 9.252], [5.062, 9.721, 6.32], [4.737, 3.018, 6.406], [2.286, 0.317, 6.4], [1.471, 7.931, 7.669], [6.609, 5.971, 8.755], [3.157, 4.156, 8.136], [2.193, 5.728, 12.001], [9.715, 5.916, 11.636], [1.209, 8.137, 9.248], [3.187, 4.608, 12.646], [5.326, 6.929, 8.381], [5.747, 4.28, 6.598], [2.616, 7.204, 12.504], [3.699, 2.698, 7.596], [0.281, 8.685, 10.453], [4.752, 4.346, 10.273], [3.79, 0.089, 5.764], [4.446, 3.594, 12.89], [8.681, 3.822, 6.431], [6.807, 9.943, 8.749], [9.864, 9.949, 10.001], [3.99, 9.12, 11.226], [4.597, 8.189, 6.21], [6.177, 4.528, 8.149], [0.676, 4.201, 8.775], [4.162, 2.799, 10.255], [8.748, 3.639, 8.051], [8.982, 10.395, 5.543], [0.621, 5.507, 12.377], [6.962, 5.713, 10.294], [1.889, 9.407, 7.111], [8.011, 6.479, 8.034], [9.737, 2.195, 9.962], [7.679, 0.715, 9.257], [2.137, 4.3, 9.399], [4.516, 2.015, 8.815], [4.379, 2.988, 14.35], [9.978, 0.842, 7.759], [9.97, 1.032, 6.143], [5.452, 10.163, 7.859], [8.366, 7.775, 5.72], [2.533, 2.971, 10.263], [2.732, 6.909, 7.416], [1.306, 9.247, 11.577], [0.962, 0.732, 5.536], [1.521, 10.971, 15.31], [4.538, 2.359, 11.777], [2.724, 8.805, 12.213], [9.45, 2.54, 5.784], [2.49, 1.681, 7.273], [5.087, 6.851, 11.364], [7.912, 9.303, 6.061], [5.462, 8.449, 11.249], [6.365, 8.985, 10.0], [9.066, 6.73, 6.775], [5.643, 5.36, 11.156], [4.341, 6.862, 7.071], [4.889, 5.607, 6.166], [2.753, 9.931, 15.094], [9.337, 5.275, 6.093], [9.733, 3.707, 9.346], [4.031, 10.61, 15.834], [0.046, 7.358, 7.105], [2.275, 5.596, 10.363], [9.4, 4.779, 10.511], [7.828, 9.237, 7.695], [9.216, 10.211, 22.774], [1.247, 6.756, 20.168], [8.67, 1.544, 18.952], [-0.171, 1.462, 22.495], [6.548, 8.461, 23.866], [5.396, 3.211, 24.305], [3.957, 3.21, 22.785], [2.588, 10.203, 24.247], [6.221, 8.415, 18.509], [0.144, 6.712, 24.311], [1.017, 6.006, 16.942], [5.397, 6.715, 24.305], [7.749, 6.037, 16.187], [0.52, 1.582, 18.054], [6.548, 4.962, 23.871], [2.587, 6.706, 24.259], [3.652, 10.024, 20.629], [-0.17, 4.96, 22.498], [9.213, 3.212, 22.777], [2.108, 8.563, 20.18], [2.551, 1.46, 22.3], [5.076, 4.96, 22.489], [2.588, 3.202, 24.264], [6.366, 6.685, 20.294], [9.215, 6.712, 22.774], [6.623, 3.232, 20.266], [0.144, 3.209, 24.314], [9.311, 3.138, 16.875], [9.535, 8.022, 16.02], [5.456, 1.331, 18.881], [7.023, 9.838, 16.164], [4.959, 3.353, 18.956], [2.384, 4.48, 16.949], [3.578, 8.371, 18.653], [7.668, 8.353, 20.192], [5.078, 8.458, 22.479], [3.959, 6.708, 22.784], [2.554, 8.448, 22.299], [7.835, 3.215, 24.243], [7.631, 5.104, 20.217], [8.855, 6.71, 20.646], [3.793, 6.631, 20.629], [1.296, 8.457, 23.884], [1.295, 4.956, 23.89], [7.804, 4.961, 22.286], [6.306, 9.982, 20.495], [4.96, 1.893, 15.851], [7.804, 1.466, 22.286], [6.545, 1.462, 23.868], [1.196, 4.033, 18.862], [9.985, 10.31, 18.843], [7.835, 10.212, 24.235], [2.367, 5.17, 20.268], [9.379, 3.422, 20.596], [7.238, 1.282, 20.304], [2.552, 4.949, 22.306], [0.145, 10.209, 24.312], [3.961, 10.208, 22.777], [3.808, 2.905, 17.225], [1.297, 1.458, 23.886], [1.307, 3.242, 15.827], [-0.168, 8.462, 22.49], [4.909, 6.766, 18.839], [5.396, 10.211, 24.298], [7.836, 6.715, 24.238], [0.868, 8.806, 18.109], [7.806, 8.459, 22.283], [8.673, 8.688, 18.427], [8.784, 4.74, 18.531], [5.074, 1.462, 22.483], [7.507, 8.09, 16.789], [4.853, 9.944, 19.142], [9.557, 1.725, 14.52], [7.274, 5.712, 14.232], [0.854, 10.061, 20.215], [6.415, 2.876, 17.01], [9.998, 3.136, 18.838], [9.413, 10.805, 16.582], [2.225, 8.488, 15.614], [8.185, 9.756, 13.606], [6.654, 1.507, 14.768], [0.742, 7.784, 16.604], [7.656, 4.049, 14.909], [7.702, 4.204, 16.922], [7.274, 8.731, 13.534], [7.347, 7.74, 14.484], [3.799, 3.476, 20.536], [6.302, 8.768, 12.582], [3.595, 5.16, 18.543], [3.534, 5.602, 15.831], [8.135, 10.982, 15.05], [6.266, 5.002, 18.408], [5.301, 6.999, 16.693], [4.725, 6.227, 15.733], [0.258, 1.702, 15.971], [8.793, 10.164, 20.596], [3.039, 9.694, 13.518], [5.442, 5.945, 14.567]]}, "run_times": ["melt and quench of 2 cells with the learned potential PET-MAD, 64 runs (170 atoms): 2,084 to 5,626 s each on 4 vCPUs (AMD EPYC, Intel Xeon).", "r²SCAN relaxation, 126 runs (170 atoms): 123 to 1,141 s each on 16 vCPUs (AMD EPYC, Intel Xeon).", "HSE06 single point, 4 runs (170 atoms): 560 to 1,243 s each on 16 vCPUs (Intel Xeon)."]}